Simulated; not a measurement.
{"formula": "TlAg2SbCl6", "space_group": "R-3", "property": "Mössbauer parameters", "of": {"nucleus": "121Sb"}, "method": {"name": "r²SCAN+rVV10", "program": "dft", "known_error": "In our tests its isomer shifts missed 16 measured ones by 0.5 mm/s on average, and its quadrupole couplings missed 83 measured ones of various elements, three of them Sb's, by 10% in the median."}, "notes": ["The parameters are for atoms at rest. Velocities are for the γ ray of 37.13 keV. The coupling is eQVzz, for the ground level's tabulated quadrupole moment Q of −543 mb (Stone, IAEA, INDC(NDS)-0833, 2021).", "The isomer shift is against InSb, from the density at the nucleus by a straight line that is fitted to the measured shifts of 16 sites. In our tests that line put InSb itself at +0.47 mm/s, and not at zero. How well it ranks similar crystals hasn't been tested.", "Spin–orbit coupling is left out, which can move the gradients at and beside Tl and Sb. In our tests it moved some heavy elements' by next to nothing, and Bi's in Bi₂Se₃ by over half.", "The remaining notes are on the crystal's structure and ground state.", "r²SCAN+rVV10 puts Cu's and Ag's filled d levels too high, so such a compound's gap is typically 1 to 2 eV too narrow, and can close.", "With spin–orbit coupling a gap in r²SCAN+rVV10 is usually too narrow, so it needn't be nearer the real one than the gap without."], "structure": {"cell": {"a": 7.04, "c": 19.49}, "sites": [["Tl", "3a", 0, 0, 0], ["Ag", "6c", 0, 0, 0.3207], ["Sb", "3b", 0, 0, 0.5], ["Cl", "18f", 0.0134, 0.3868, 0.0846]], "relaxed_in": "r²SCAN+rVV10", "starting_structure": "a calculated one from the Alexandria database"}, "values": {"sites": {"Sb": {"isomer_shift_mm_per_s": -10.46, "quadrupole_coupling_mm_per_s": 0.01, "Vzz_1e21_V_per_m2": -0.013, "asymmetry": 0, "Vzz_axis": "along c"}}}, "ground_state": {"method": "r²SCAN+rVV10", "program": "dft", "energy_above_hull_meV_per_atom": 66, "magnetic_order": "none"}, "notes_on_the_results": {"notes": ["By Löwdin's projections, Sb's valence shell holds 1.96 s and 1.94 p electrons, of which the p orbital along the axis of Vzz holds 0.66 electrons, and the two across it 0.64 each on average. These counts move charge from anions to cations, so they compare only between sites with like neighbours, and to about 0.03 electron. In our tests an imbalance of under 0.2 electron followed the gradient poorly. In a few test crystals an s electron was worth about −19 mm/s of shift, and a p electron +1.", "The remaining notes are on the crystal's structure and ground state.", "The crystal's relaxation began in space group R3 with 10 atoms in the primitive cell, and ended within 0.03 Å of the higher symmetry of space group R-3."]}, "run_times": {"this_property": ["r²SCAN+rVV10 single point with electric field gradients (10 atoms, 162 k-points): 48 s on 4 vCPUs (Intel Xeon).", "r²SCAN+rVV10 single point (10 atoms, 162 k-points): 62 s on 4 vCPUs (Intel Xeon).", "Together these used 7.3 vCPU-minutes."]}}